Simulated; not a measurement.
{"formula": "BaTiO3", "space_group": "Amm2", "property": "point defect", "of": {"defect": "Cl on O's site", "site": ["O", "4e", 0.5, 0.243, 0.2713]}, "method": {"name": "HSE06 supercell at one k-point, with the atoms relaxed from where r²SCAN left them after a search in PBEsol, and corrected for its size, with r²SCAN's changes of energy in a larger supercell of 130 atoms", "program": "VASP 6.6.1, with our DFT code for the band gap and the permittivities, and pydefect 0.10.1 for the correction", "known_error": "Twenty donors' levels were 0.13 eV from measured ones on average, but the eight deeper than 0.1 eV were 0.3 off and the worst 1.2; those tests had no larger supercell and no relaxation in the hybrid."}, "notes": ["Only the nearest neighbours are listed, so longer bonds may be left out. An element's sites are numbered in the order in which the structure lists them.", "In such a compound of Ti, HSE06's gap may be too wide as well as too narrow, and the levels' depths err with it.", "The remaining notes are on the crystal's structure and ground state.", "The gap in r²SCAN is typically 20 to 30% too narrow, by our tests."], "caution": "Some of these results are doubtful; see the notes after them.", "structure": {"cell": {"a": 3.963, "b": 5.716, "c": 5.749}, "sites": [["Ba", "2a", 0, 0, 0], ["Ti", "2b", 0.5, 0, 0.4844], ["O", "2a", 0, 0, 0.5181], ["O", "4e", 0.5, 0.243, 0.2713]], "relaxed_in": "r²SCAN", "starting_structure": "a measured one from the Crystallography Open Database"}, "values": {"host_band_gap_eV": 3.92, "stable_charges": [1, 0], "further_charges_may_be_stable": true, "transition_levels": [{"charges": "+1/0", "above_valence_band_eV": 3.36, "below_conduction_band_eV": 0.55}], "capture_of_a_carrier": {"charge_before": 0, "captures": "hole", "zero_phonon_line_eV": 3.36, "relaxation_energy_eV": 0.94, "mean_phonon_energy_meV": 80, "huang_rhys_factor": 11.7, "classical_barrier_to_nonradiative_capture_eV": 1.55, "emission_peak_if_radiative_eV": 2.42, "emission_width_at_300_K_eV": 0.68}}, "ground_state": {"method": "r²SCAN", "program": "our DFT code", "energy_above_hull_meV_per_atom": 0, "magnetic_order": "none"}, "notes_on_the_results": {"notes": ["By its imaginary polar vibration the perfect crystal would distort at 0 K, and these numbers are for the undistorted form.", "Charges from +1 to −1 were calculated, in a supercell of 60 atoms whose images lie 9.8 Å apart. There, at one mean-value k-point, away from Γ, VASP relaxed 17 defect structures with PBEsol, and then, with r²SCAN, the best at each charge that the defect held. A relaxation stops, often at its first step in the second functional, once it is predicted to gain under 4 meV more in the first or 8 meV in the second, and that gain is counted. One that runs out of steps may have up to 50 meV left. The size correction (after Kumagai and Oba) uses a static permittivity taken as 22 to over 200 by axis. In our DFT code's perturbation theory with r²SCAN a polar vibration is imaginary, at 74i cm⁻¹, so the crystal has no static permittivity of its own, and that vibration is taken as real and very soft. Each of two sites of O had its own search through the charges. The numbers here are for the site O2, on which the defect costs least in r²SCAN, to within 0.05 eV, at a charge of 0.", "VASP then relaxed the perfect cell and two of the defect's structures in HSE06, on the same lattice. The perfect cell's atoms moved by up to 0.03 Å, which gained 0.11 eV, and the defect's structures were given the same moves beforehand. The valence-band top is the perfect cell's highest level, moved by r²SCAN's step from its k-point to the true top. The gap of 3.92 eV is HSE06's by our DFT code on r²SCAN's structure, plus the 0.17 eV by which relaxing widened it at the cell's k-point.", "With r²SCAN, VASP also relaxed the states that are stable or nearly so in a larger supercell, of 130 atoms whose images lie 12.6 Å apart, and corrected them likewise. That changed their energies by −0.07 eV at +1 and −0.16 eV at 0. HSE06 wasn't run in that cell, and its energies at those charges are given the same changes.", "As the Fermi level rises through the gap, the defect's charge goes from +1 to 0. (+1/0) lies 3.36 eV above the valence-band top and 0.55 eV below the conduction-band bottom. No negative state was found to be stable in the gap (but no starting structure put a second electron into the first one's distortion).", "Counting from the valence-band top, the study from r²SCAN's energies, in HSE06's gap of 3.75 eV on r²SCAN's structure, has (+1/0) at 3.44 eV. That study's energy at a charge of 0 isn't plain r²SCAN's, whose self-interaction tends to spread a carrier. The trapped electron's energy is taken from its orbital, as calculated in the same structure without that carrier.", "At a charge of +1, it has 2 Ti at 2.36 Å and 4 Ba at 2.88 to 2.97 Å, where O had 2 Ti at 1.82 to 2.24 Å and 4 Ba at 2.79 to 2.89 Å. At a charge of 0, with one unpaired electron and 74% of the atoms' spin on one Ti, it has 2 Ti at 2.31 to 2.36 Å and 4 Ba at 2.89 to 2.97 Å, where O had 2 Ti at 1.82 to 2.24 Å and 4 Ba at 2.79 to 2.89 Å.", "The defect's own relaxation in HSE06 gained 0.05 eV at +1 and 0.07 eV at 0. With self-interaction taken out, the study in r²SCAN traps an electron 0.30 eV from the conduction-band bottom, at a charge of 0. Methods can differ by half an eV or more on such a carrier, even on one structure.", "At a charge of 0 the defect can capture a hole from the valence-band top, which frees 3.36 eV. The atoms then move, by 1.3 amu^½ Å in mass-weighted distance, and give 0.94 eV to phonons, so the emission peaks at 2.42 eV. Of that relaxation, 0.34 eV is the correction for the cell's size, mostly for the ions' polarisation beyond it. The motion and its forces are only those within the cell. By the forces that set off that motion, the phonons' mean energy is 80 meV, and so the Huang–Rhys factor is 12. That makes the band 0.65 eV wide at half its height in the cold, and 0.68 eV at 300 K. The two states' parabolas cross 1.5 eV up, which is the classical barrier to capture without light. Any error in HSE06's gap passes into these energies. Stiff modes rule the phonons' mean energy, so the Huang–Rhys factor is a lower bound. In our one test, HSE06 put the emission of C in GaN 0.6 eV too low.", "At a charge of −1 the extra electrons spread widely from each of the search's usual starting structures that settled in PBEsol, whose conduction band lies too low. So four distorted starting structures were relaxed again at a k-point where that band lies 0.16 eV higher. None gave a settled structure with those electrons localised in the gap. A DX centre isn't ruled out.", "The levels on the other site are only for information, and are from r²SCAN's energies in the first supercell, counted from HSE06's valence-band top. On O1 it costs 0.24 eV more in mid-gap, and has (+1/0) at 3.60 eV."]}, "run_times": {"this_property": ["Our DFT code, r²SCAN single point, 2 runs (5 atoms): 5 s (128 k-points) and 9 s (600 k-points) on 4 vCPUs (AMD EPYC).", "Our DFT code, HSE06 single point with band energies (5 atoms, 128 k-points, bands at 1 k-point): 14 s on 16 vCPUs (AMD EPYC).", "Our DFT code, r²SCAN single point with band energies (5 atoms, 250 k-points, bands at 4 k-points): 5 s on 4 vCPUs (AMD EPYC).", "Our DFT code, r²SCAN DFPT Γ-point phonons, permittivity and Born charges with their ground state (5 atoms, 128 k-points, further k-points of its own for the field's response): 18 s on 4 vCPUs (AMD EPYC).", "pydefect, finite-size charge corrections, 30 runs: 2 to 5 s each on 4 vCPUs (AMD EPYC), summing to 83 s.", "Its runs, timed or not, include those on the perfect crystal, and the semilocal search for the defect's structures."]}}